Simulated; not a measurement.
{"formula": "Sr2Cu4AuSb3", "space_group": "P-4m2", "property": "optical response and colour of a metal", "method": {"name": "r²SCAN", "program": "dft", "known_error": "In our tests on 21 metals, its reflectance near 633 nm missed the measured one by 4 percentage points in the median, but by 19 to 28 in copper, TiN and AuAl₂, and in an earlier test by 38 in VN."}, "notes": ["The spectrum is that of independent particles, without local fields or spin–orbit coupling. The free electrons' damping isn't calculated, but taken as 0.1 eV. The transitions between bands are smeared by 0.1 eV, and their lifetimes, which would smooth peaks and dips, are left out.", "A reflectance is a flat surface's at normal incidence, and the colour is that of its mirror reflection in daylight. They and ε are means over polarisations. The film is free-standing and has that mean ε, and the sunlight is AM1.5G. The sphere is far smaller than the wavelength, and a value for a range is a mean over photon energy. The dip is the lowest clear local minimum from 390 to 750 nm, and its place is only rough.", "r²SCAN puts the filled d bands of Cu too high, so any transitions from them begin too low, in a true metal by some tenths of an eV.", "The lowest plasmon is taken as the first energy at which ε₁ rises through zero with an ε₂ under 2, or under 5 if that zero is sharp. The strongest peak of energy loss can lie far higher. Over 8 eV ε₁ often grazes zero, so the plasmon can be many eV wide, and another zero could have counted. Its energy hasn't been tested against measurement."], "values": {"unscreened_plasma_energy_of_free_electrons_eV": 3.84, "least_unscreened_plasma_energy_over_polarisations_eV": 2.14, "polarisation_of_plasmon_and_onset": "across c", "lowest_plasmon_eV": 12.87, "interband_onset_eV": null, "reflectance_percent": {"450 nm": 44, "550 nm": 41, "633 nm": 49, "650 nm": 49}, "permittivity_at_633_nm": {"ε1": 0.58, "ε2": 16}, "dip_in_reflectance": {"wavelength_nm": 520, "reflectance_percent": 39}, "interband_ε2": {"0.5 eV": 27, "0.75 eV": 16, "1 eV": 19, "1.25 eV": 19, "1.5 eV": 15, "2 eV": 15, "3 eV": 12, "5 eV": 7.1}, "colour_CIELAB": {"L*": 72, "a*": 7, "b*": 0, "C*": 7}, "sunlight_absorbed_by_an_opaque_piece_percent": 50, "daylight_through_a_10_nm_film_percent": 36, "width_of_hyperbolic_range_eV": 0.12, "absorption_of_a_small_sphere_in_water_um2_per_um3": {"400 to 700 nm": 17, "700 to 1350 nm": 8.0}, "mean_interband_ε2_from_800_to_2500_nm": 18}, "structure": {"cell": {"a": 4.508, "c": 10.603}, "sites": [["Sr", "2g", 0, 0.5, 0.2487], ["Cu", "1a", 0, 0, 0], ["Cu", "1b", 0.5, 0.5, 0], ["Cu", "2g", 0, 0.5, 0.6255], ["Au", "1c", 0.5, 0.5, 0.5], ["Sb", "1d", 0, 0, 0.5], ["Sb", "2g", 0, 0.5, 0.867]], "relaxed_in": "r²SCAN", "starting_structure": "a calculated one from the Alexandria database"}, "ground_state": {"method": "r²SCAN", "program": "dft", "energy_above_hull_meV_per_atom": 49, "magnetic_order": "none"}, "notes_on_the_results": {"notes": ["The free electrons' plasma energy is 3.84 eV (4.5 across c and 2.1 along c). The plasmon is given for light polarised across c, where the crystal conducts best. That polarisation's ε₁ first rises through zero at 1.37 eV, but with an ε₂ of 13 that is too damped to count as a plasmon. The lowest zero that is sharp, or has little loss, is the plasmon at 12.87 eV.", "Up to 8 eV, the mean ε₂ of the transitions between bands has a local peak of 14 at 2.6 eV. For light polarised across c, the ε₂ of the transitions between bands is already over 1 at 0.3 eV, the lowest energy that is looked at, so no onset is given. A clear window, in which it stays under 1 just above the plasmon, is looked for only where the plasmon lies under 5 eV.", "At 633 nm, by axis, ε is 3.0 + 15i across c and −4.2 + 18i along c. Depending on the polarisation, it reflects 46% across c and 57% along c, a contrast of 11 points.", "Between 0.5 and 5 eV, a small sphere of it in water absorbs with its most prominent peak at 2.24 eV, where its cross-section for each volume is 18 μm² per μm³ and ε is −1.6 + 8.6i for the polarisation that absorbs most. By 5 eV that cross-section has risen further, to 71. The sphere's plasmon needs ε₁ near −3.5 and a small ε₂.", "From 0.74 eV to 0.86 eV the crystal is hyperbolic: ε₁ is negative for one polarisation and positive for another, and in both larger in size than ε₂. The loss matters least at 0.80 eV, where ε is −22 + 18i across c and 23 + 20i along c. Its lower end is set by the positive ε₁, and just beyond it ε is 17 + 18i along c. Its upper end is set by the positive ε₁, and just beyond it ε is 25 + 26i along c."]}, "run_times": {"this_property": ["r²SCAN single point with independent-particle optics (10 atoms, 294 k-points, 147-point k-mesh for the optics, 153 bands, k·p interpolation between the k-points): 96 s on 4 vCPUs (AMD EPYC)."]}}